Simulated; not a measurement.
{"formula": "K3Y3USe8", "space_group": "R-3m", "property": "orbital make-up of the electronic states", "method": {"name": "r²SCAN+rVV10, with Löwdin's projections of the states", "program": "our DFT code", "known_error": "In our tests on 61 crystals, our DFT code and VASP agreed within 0.05 eV on a centre and 1 point on a share nine times in ten, but another choice of orbitals often changes a share by 10 to 60% of itself, and typically moves a centre by 0.1 eV, or by 0.3 for an early metal's d and 0.7 for a metal's p."}, "notes": ["Our DFT code projects the states on free atoms' orbitals, made orthogonal by Löwdin's method, and our own script averages over energy, so counts and shares are approximate.", "A shell's centre is the mean energy of the middle 80% of its filled states, over all its element's atoms, and its marks are the means around their 10% and 90% points. Its count includes its share of the bonds, so a formally empty shell has one too.", "Energies are from the valence-band top, and states are counted down to −12 eV, or −17 for K 3p, Y 4d, U 6d and Se 4p. A shell may have gaps between its marks, so its centre is a mean and needn't be a level. Weight in a distant band can pull a mark far out, and the centre too.", "In reality the 5f states of U are much changed by spin–orbit coupling and by correlation, which are left out, so their figures are only a rough guide.", "The shares of the highest filled and the lowest empty state are means over any states that are degenerate with them. Those within 0.3 eV can differ, since a flatter band nearby can outweigh that state.", "The rest of the states lies in shells that aren't named, such as most elements' outer s, or in no orbital, as between the atoms. Most metals' empty p shells aren't projected on, so their neighbours' counts and shares take in part of that weight.", "The d shells of Y and U are wide enough to take in part of the neighbours' states, so their weight in the filled states can be too high.", "These states are calculated without spin–orbit coupling, which would split Se 4p.", "The remaining notes are on the crystal's structure and ground state.", "A partly filled 5f shell has several states in r²SCAN, and a calculation can end in one that is up to 0.1 eV per atom above the lowest, with another gap and another ranking of the magnetic orders.", "The ground state's moments on uranium are the spins alone, without the orbital moments that spin–orbit coupling brings. The real moments on uranium, and their order, may be quite different, or they may vanish.", "r²SCAN puts the filled 5f levels of uranium too high and the empty ones too low, so the real gap may be much wider than r²SCAN's.", "With spin–orbit coupling a gap in r²SCAN+rVV10 is usually too narrow, so it needn't be nearer the real one than the gap without.", "r²SCAN+rVV10 can choose the wrong magnetic order, or give one to a crystal that really has none."], "caution": "The crystal's structure or ground state is in some doubt; see the notes after the results.", "values": {"filled_shells": {"K 3p": {"electrons_per_atom": 6.0, "centre_eV": -13.86, "lower_mark_eV": -14.0, "upper_mark_eV": -13.6}, "Y 4d": {"electrons_per_atom": 1.7, "centre_eV": null, "lower_mark_eV": null, "upper_mark_eV": -1.8}, "U 6d": {"electrons_per_atom": 2.4, "centre_eV": null, "lower_mark_eV": null, "upper_mark_eV": -2.1}, "U 5f": {"electrons_per_atom": 2.9, "centre_eV": -0.58, "lower_mark_eV": -2.0, "upper_mark_eV": 0.0}, "Se 4p": {"electrons_per_atom": 4.8, "centre_eV": -2.29, "lower_mark_eV": -3.4, "upper_mark_eV": -1.3}}, "shares_within_0.3_eV_of_the_valence_band_top_percent": {"U 5f": 86, "Se 4p": 11, "Y 4d": 2, "the rest": 1}, "shares_within_0.3_eV_of_the_conduction_band_bottom_percent": {"U 5f": 78, "Se 4p": 13, "Y 4d": 6, "the rest": 3}, "shares_of_the_highest_filled_state_percent": {"U 5f": 80, "Se 4p": 18, "Y 4d": 2, "the rest": 1}, "shares_of_the_lowest_empty_state_percent": {"U 5f": 79, "Y 4d": 10, "Se 4p": 8, "U 6d": 1, "the rest": 2}}, "structure": {"cell": {"a": 8.32, "c": 22.881}, "sites": [["K", "9d", 0.5, 0, 0.5], ["Y", "9e", 0.5, 0, 0], ["U", "3a", 0, 0, 0], ["Se", "6c", 0, 0, 0.2643], ["Se", "18h", 0.166, 0.834, 0.0682]], "relaxed_in": "r²SCAN+rVV10", "starting_structure": "a calculated one from the Alexandria database"}, "ground_state": {"method": "r²SCAN+rVV10", "program": "our DFT code", "energy_above_hull_meV_per_atom": 9, "magnetic_order": "antiferromagnetic"}, "notes_on_the_results": {"notes": ["Part of Y 4d lies far down, among the s bands, which pull its lower mark down to −11.1 eV, and can pull its centre too, which comes out at −3.29 eV, so neither is given as a value.", "Part of U 6d lies far down, among the s bands, which pull its lower mark down to −12.4 eV, and can pull its centre too, which comes out at −4.06 eV, so neither is given as a value.", "The highest energy at which K 3p holds most of the states is −13.77 eV, and the next band begins 0.75 eV above that.", "The remaining notes are on the crystal's structure and ground state.", "A distortion to a lower symmetry strains the crystal by up to 0.2%, which is averaged out in the structure that is given.", "The ground state's band edges weren't searched for again with spin–orbit coupling, so its gap with that may be too wide."]}, "run_times": {"this_property": ["Our DFT code, r²SCAN+rVV10 single point with density of states, with its SCF unconverged (30 atoms, 48 k-points, 256-point k-mesh for the density of states, spin-polarised): 25 min on 16 vCPUs (Intel Xeon).", "Our DFT code, r²SCAN+rVV10 single point with density of states (30 atoms, 48 k-points, 256-point k-mesh for the density of states, spin-polarised): 25 min on 32 vCPUs (Intel Xeon).", "Together these used 20 vCPU-hours."]}}